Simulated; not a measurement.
{"formula": "NbSe3", "space_group": "P2_1/m", "property": "the elastic constants, and the bulk, shear and Young's moduli", "method": {"name": "small strains, starting from the crystal as relaxed in vdW-DF2", "program": "VASP 6.6.1", "run_in": "vdW-DF2", "as_run": ["VASP strained the relaxed crystal, in vdW-DF2."], "by_quantity": ["bulk modulus: vdW-DF2, Hill's mean"], "in_general": "The cell is strained slightly along each independent direction, its atoms are relaxed, and the elastic constants are read from the stresses, in the ground state's own method and magnetic order. The moduli are Hill's means for a dense polycrystal at 0 K. They say how a perfect crystal gives at first, and nothing of when it yields or breaks. Our DFT code, VASP or ABINIT gives the forces and stresses, and our own scripts fit the constants to them. Outside our DFT code they also relax the atoms, and they correct VASP's stress for its cutoff."}, "notes": ["VASP strained the relaxed crystal, in vdW-DF2."], "caution": "Some of these results are doubtful; see the notes after them.", "values": {"bulk_modulus_in_GPa": 32, "shear_modulus_in_GPa": 17, "Young's_modulus_in_GPa": 43}, "structure": {"cell": {"a": 10.54, "b": 3.628, "c": 16.342, "beta": 107.43}, "sites": [["Nb", "2e", 0.03, 0.25, 0.3824], ["Nb", "2e", 0.338, 0.25, 0.0416], ["Nb", "2e", 0.391, 0.25, 0.7035], ["Se", "2e", 0.1218, 0.25, 0.5651], ["Se", "2e", 0.4095, 0.25, 0.2251], ["Se", "2e", 0.4629, 0.25, 0.9079], ["Se", "2e", 0.5807, 0.25, 0.4125], ["Se", "2e", 0.7642, 0.25, 0.5903], ["Se", "2e", 0.7734, 0.25, 0.2544], ["Se", "2e", 0.8212, 0.25, 0.0699], ["Se", "2e", 0.8332, 0.25, 0.9225], ["Se", "2e", 0.9381, 0.25, 0.7352]], "relaxed_in": "vdW-DF2", "starting_structure": "a measured one from the Crystallography Open Database"}, "notes_on_the_results": {"notes": ["Elastic constants in GPa (atoms relaxed under strains of about 2%, x along a and y in the plane of a and b): C₁₁ = 38.9, C₁₂ = 14.2, C₁₃ = 20.1, C₂₂ = 120, C₂₃ = 17.8, C₃₃ = 52.2, C₄₄ = 21.4, C₅₅ = 15.2, C₆₆ = 11.1, C₁₅ = −0.6, C₂₅ = 3.4, C₃₅ = 7.2, C₄₆ = 8.0.", "A polycrystal, by Hill's mean: bulk modulus 32.2 GPa, shear modulus 16.7 GPa, Young's modulus 42.8 GPa, Poisson's ratio 0.28. The crystal is so anisotropic that the mean is only a rough guide, since Reuss's and Voigt's bounds put the shear modulus between 13.3 and 20.1 GPa.", "A strain moves atoms by up to 0.13 Å, so a constant may depend on the strain's size."]}, "run_times": {"this_calculation": ["The learned potential PET-OMat, finite-difference Hessian to precondition DFT's relaxation, 9 runs (24 atoms): 8 to 19 s each on 4 vCPUs (AMD EPYC), summing to 2.5 min.", "VASP, vdW-DF2 relaxation in a fixed cell for the elastic constants, 9 runs (24 atoms, 384 k-points): from 77 min (4 steps) to 3.9 h (7 steps) on 32 vCPUs, summing to 22 h.", "VASP, vdW-DF2 single point for the elastic constants (24 atoms, 384 k-points): 24 min on 32 vCPUs (Intel Xeon).", "Together these used 731 vCPU-hours."]}}